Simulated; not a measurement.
{"formula": "CsPCl6", "space_group": "R-3m", "property": "orbital make-up of the electronic states", "method": {"name": "r²SCAN+rVV10, with Löwdin's projections of the states", "program": "our DFT code", "known_error": "In our tests on 61 crystals, our DFT code and VASP agreed within 0.05 eV on a centre and 1 point on a share nine times in ten, but another choice of orbitals often changes a share by 10 to 60% of itself, and typically moves a centre by 0.1 eV, or by 0.3 for an early metal's d and 0.7 for a metal's p."}, "notes": ["Our DFT code projects the states on free atoms' orbitals, made orthogonal by Löwdin's method, and our own script averages over energy, so counts and shares are approximate.", "A shell's centre is the mean energy of the middle 80% of its filled states, over all its element's atoms, and its marks are the means around their 10% and 90% points. Its count includes its share of the bonds, so a formally empty shell has one too.", "Energies are from the valence-band top, and states are counted down to −17 eV. A shell may have gaps between its marks, so its centre is a mean and needn't be a level. Weight in a distant band can pull a mark far out, and the centre too.", "The shares of the highest filled and the lowest empty state are means over any states that are degenerate with them. Those within 0.3 eV can differ, since a flatter band nearby can outweigh that state.", "The empty d shell of Cs isn't projected on, so the other atoms' shares take in part of that weight.", "These states are calculated without spin–orbit coupling, which would split Cs 5p.", "The remaining notes are on the crystal's structure and ground state.", "The gap of a halide in r²SCAN+rVV10 is typically 25 to 35% too narrow, by our tests."], "caution": "Some of these results are doubtful; see the notes after them.", "structure": {"cell": {"a": 6.624, "c": 17.648}, "sites": [["Cs", "3a", 0, 0, 0], ["P", "3b", 0, 0, 0.5], ["Cl", "18h", 0.1538, 0.8462, 0.4297]], "relaxed_in": "r²SCAN+rVV10", "starting_structure": "a calculated one, made by putting other elements into a structure from the Materials Project or the Crystallography Open Database and relaxing it with the learned potential PET-OMat"}, "values": {"filled_shells": {"Cs 5p": {"electrons_per_atom": 6.0, "centre_eV": -6.4, "lower_mark_eV": -6.5, "upper_mark_eV": -6.2}, "P 3p": {"electrons_per_atom": 2.6, "centre_eV": null, "lower_mark_eV": null, "upper_mark_eV": -5.2}, "Cl 3p": {"electrons_per_atom": 5.3, "centre_eV": -1.99, "lower_mark_eV": -5.0, "upper_mark_eV": -0.4}}, "shares_within_0.3_eV_of_the_valence_band_top_percent": {"Cl 3p": 100}, "shares_within_0.3_eV_of_the_conduction_band_bottom_percent": {"Cl 3p": 59, "the rest": 41}, "shares_of_the_highest_filled_state_percent": {"Cl 3p": 100}, "shares_of_the_lowest_empty_state_percent": {"Cl 3p": 56, "the rest": 44}}, "ground_state": {"method": "r²SCAN+rVV10", "program": "our DFT code", "energy_above_hull_meV_per_atom": 20, "magnetic_order": "none"}, "notes_on_the_results": {"notes": ["Part of P 3p lies far down, among the s bands, which pull its lower mark down to −15.0 eV, and can pull its centre too, which comes out at −8.57 eV, so neither is given as a value.", "The highest energy at which Cs 5p holds most of the states is −6.26 eV, and the next band begins 0.55 eV above that.", "The rest of the states lies in shells that aren't named, such as most elements' outer s, or in no orbital, as between the atoms. At the conduction-band bottom it is so large that the named shells are a poor description. Most metals' empty p shells aren't projected on, so their neighbours' counts and shares take in part of that weight.", "The remaining notes are on the crystal's structure and ground state.", "The crystal lies 20 meV per atom above another structure of this formula, one from OQMD in space group Pa-3."]}, "run_times": {"this_property": ["Our DFT code, r²SCAN+rVV10 single point with density of states (8 atoms, 5×5×5 k-mesh, 10×10×10 k-mesh for the density of states): 7 s on 16 vCPUs (AMD EPYC)."]}}